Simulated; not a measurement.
{"material": "amorphous Ge₂₇Sb₁₀Se₃₄Te₂₉", "family": "selector and phase-change alloys", "design": {"base": "Se", "second": "Sb", "second_percent": 10, "third": "Te", "third_percent": 29, "fourth": "Ge", "fourth_percent": 27}, "nominal_atomic_percent": {"Ge": 27.0, "Sb": 10.0, "Se": 34.0, "Te": 29.0}, "method": "One cell of this glass, which learned potentials quenched from the melt and DFT then relaxed. One cell's values scatter about the glass's. The melts were cooled under a load, which was chosen to bring six trial glasses near their measured densities. So fast a quench leaves more disorder than a real glass has, and the composition may really crystallise or unmix. VASP then calculated the cells in r²SCAN+rVV10 at one k-point, without spin. A cell counts as relaxed if no force is over 0.15 eV/Å. A learned potential proposes how the ions follow a strain or a field, and directions in which it slides are pinned. That can leave one cell's modulus a fifth too high. The moduli are Voigt's averages, an upper bound. Neighbours are counted within 0.4 Å of the sum of their covalent radii but not across four-membered rings, and their means are over the atoms. The mean bond length averages each kind of bond's median. The formation energy is from the elements' crystals and molecules, whose runs had their own cutoff and k-meshes, with no correction. The electrons' responses are plain r²SCAN's. The spectrum is of independent electrons on a finer mesh, with the empty bands raised by HSE06's shift. Tauc's line is fitted where α is 100,000 to 400,000 per cm. The index is at 1550 nm, from that spectrum alone. The index leaves out the defects' absorption, below the Tauc gap or under 0.25 eV in r²SCAN. A nearly gapless cell's index can be a fifth from the others'.", "check_against_measurements": {"summary": "Against measurements on chalcogenide films and glasses, this method's mean error, and its root-mean-square error in a change, were: density 3% low and 4% (32 cases, and 1 with no value); Young's modulus 14% low and 20% (32 cases); index 7% high and 11% (18 cases); dielectric constant κ 4% high and 24% (8 cases, and 2 with no value); Tauc gap 22% low and 29% (27 cases). Over amorphous materials of all sorts, they were 1% high and 2% for 50 bond lengths, and 1% high and 13% for 53 coordination numbers. Between like materials the Tauc gap did no better than predicting no change. There were too few cases to judge dielectric constant κ. No formation energy or thermal conductivity was compared.", "properties": {"density": {"bar": "met", "least_change_taken_as_resolved": "10%"}, "Young's modulus": {"bar": "missed, with an error in a change of 20%, against a bar of 13% and 44% for predicting no change", "least_change_taken_as_resolved": "22%"}, "refractive index": {"bar": "missed, with an error in a change of 11%, against a bar of 3.5% and 22% for predicting no change", "least_change_taken_as_resolved": "13%"}, "mean bond length": {"bar": "missed, with an error in a change of 2.7% among films, against a bar of 2% and 22% for predicting no change", "least_change_taken_as_resolved": "4%"}, "mean coordination number": {"bar": "missed, with an error in a change of 13% (15% among films), against a bar of 10% and 69% for predicting no change", "least_change_taken_as_resolved": "17%"}}, "failed": {"Tauc gap, between like materials": "an error in a change of 29%, against a bar of 9% and 24% for predicting no change"}}, "atoms_in_the_cell": {"Ge": 27, "Sb": 10, "Se": 34, "Te": 29}, "density_g_per_cm3": 5.007, "youngs_modulus_gpa": 19.78, "mean_coordination": 2.68, "mean_bond_length_angstrom": 2.579, "formation_energy_ev_per_atom": -0.076, "bulk_modulus_gpa": 17.102, "shear_modulus_gpa": 7.565, "failures": [], "structure_from_the_learned_potential": {"cubic_cell_side_angstrom": 14.669, "positions_angstrom": {"Ge": [[2.079, 10.245, 7.102], [4.335, 14.25, 10.602], [8.259, 11.232, 5.172], [1.071, 4.147, 13.514], [8.198, 4.377, 4.792], [8.985, 4.21, 0.205], [6.54, 1.316, 3.95], [6.096, 6.348, 10.516], [1.881, 6.873, 0.051], [12.139, 3.379, 13.28], [1.474, 14.263, 14.043], [12.269, 0.184, 0.772], [6.536, 4.927, 3.029], [8.251, 6.204, 8.217], [2.55, 7.031, 8.786], [13.916, 0.386, 9.052], [11.712, 5.221, 6.087], [6.701, 14.028, 7.692], [14.058, 8.967, 9.284], [14.632, 13.492, 2.988], [1.664, 2.53, 11.672], [3.762, 3.706, 9.308], [12.014, 1.827, 10.343], [5.004, 8.304, 5.698], [5.281, 7.46, 0.468], [7.658, 9.439, 13.25], [6.51, 6.254, 13.011]], "Sb": [[11.417, 9.02, 12.421], [1.067, 1.575, 5.342], [7.975, 1.175, 10.868], [11.57, 12.451, 3.94], [9.472, 14.192, 7.275], [13.133, 6.371, 2.094], [0.651, 5.63, 5.705], [7.579, 11.793, 10.535], [7.705, 14.284, 2.152], [4.787, 0.22, 14.458]], "Se": [[13.649, 3.981, 6.866], [3.065, 4.803, 0.003], [13.054, 3.916, 11.174], [3.639, 6.111, 10.718], [6.669, 9.486, 0.721], [3.293, 8.691, 14.342], [7.397, 2.463, 5.915], [9.614, 10.838, 12.924], [0.442, 9.82, 11.287], [7.209, 8.086, 9.224], [2.716, 9.214, 5.076], [14.37, 10.081, 7.226], [2.541, 12.598, 7.119], [9.333, 11.515, 7.291], [0.308, 6.378, 13.002], [13.999, 11.39, 3.807], [5.941, 1.17, 9.072], [8.676, 7.343, 12.816], [5.632, 12.172, 8.815], [2.509, 1.344, 0.546], [10.848, 5.295, 13.853], [8.683, 13.477, 4.42], [8.12, 6.514, 5.874], [0.193, 6.727, 9.097], [9.703, 14.095, 9.881], [3.966, 1.983, 11.77], [6.869, 4.515, 9.146], [14.434, 13.078, 0.59], [5.941, 10.107, 11.748], [7.064, 13.757, 12.267], [0.921, 7.241, 2.214], [3.25, 9.289, 8.95], [1.331, 3.343, 9.498], [8.042, 5.963, 1.511]], "Te": [[12.706, 12.673, 9.397], [5.246, 12.995, 1.875], [5.033, 14.381, 5.545], [10.776, 5.58, 8.829], [5.801, 10.761, 4.764], [12.628, 13.976, 6.924], [2.261, 14.259, 3.731], [12.502, 8.972, 1.082], [3.415, 5.381, 6.968], [10.785, 12.612, 1.207], [3.392, 12.741, 13.195], [12.854, 7.352, 4.783], [12.834, 0.65, 3.527], [1.285, 3.829, 3.629], [9.874, 8.912, 1.807], [9.815, 2.191, 1.58], [5.066, 2.869, 2.447], [10.14, 2.8, 8.649], [13.966, 3.08, 0.467], [7.039, 3.689, 13.24], [1.812, 13.494, 9.418], [10.269, 9.702, 4.444], [10.764, 1.236, 12.736], [10.624, 3.804, 4.003], [3.65, 1.971, 6.546], [11.448, 8.918, 9.459], [13.27, 11.189, 12.359], [4.755, 6.841, 3.306], [0.084, 0.487, 12.042]]}}, "structure_relaxed_by_dft": {"cubic_cell_side_angstrom": 14.693, "positions_angstrom": {"Ge": [[2.056, 10.219, 7.123], [4.362, 14.172, 10.526], [8.245, 11.302, 5.02], [1.036, 4.13, 13.596], [8.215, 4.398, 4.828], [8.99, 4.277, 0.284], [6.565, 1.318, 4.027], [6.161, 6.351, 10.53], [1.903, 6.882, 0.108], [12.137, 3.351, 13.367], [1.471, 14.248, 14.037], [12.312, 0.078, 0.699], [6.541, 4.955, 3.09], [8.309, 6.197, 8.246], [2.504, 7.023, 8.874], [14.038, 0.308, 9.045], [11.778, 5.319, 6.138], [6.661, 13.911, 7.635], [14.055, 8.954, 9.348], [14.64, 13.496, 2.954], [1.643, 2.568, 11.728], [3.815, 3.697, 9.52], [12.083, 1.802, 10.395], [5.0, 8.306, 5.853], [5.297, 7.422, 0.5], [7.678, 9.461, 13.273], [6.576, 6.309, 13.038]], "Sb": [[11.382, 9.153, 12.37], [0.965, 1.646, 5.324], [7.979, 1.148, 10.823], [11.566, 12.409, 3.885], [9.516, 14.201, 7.269], [13.25, 6.388, 2.151], [0.719, 5.745, 5.635], [7.508, 11.76, 10.492], [7.718, 14.425, 2.102], [4.86, 0.202, 14.42]], "Se": [[13.754, 4.09, 6.838], [3.039, 4.768, 0.057], [13.105, 3.92, 11.283], [3.68, 6.127, 10.787], [6.724, 9.481, 0.734], [3.316, 8.682, 14.335], [7.405, 2.508, 5.979], [9.535, 10.957, 12.834], [0.363, 9.838, 11.358], [7.312, 8.101, 9.255], [2.729, 9.197, 5.11], [14.378, 9.996, 7.251], [2.39, 12.585, 7.031], [9.373, 11.539, 7.154], [0.232, 6.363, 13.174], [14.036, 11.388, 3.764], [6.018, 1.13, 9.008], [8.789, 7.414, 12.839], [5.414, 12.181, 8.904], [2.543, 1.328, 0.437], [10.885, 5.305, 13.937], [8.726, 13.574, 4.346], [8.188, 6.54, 5.906], [0.163, 6.711, 9.256], [9.795, 14.1, 9.859], [3.97, 2.135, 11.749], [6.891, 4.511, 9.106], [14.463, 13.019, 0.547], [5.93, 10.111, 11.797], [7.061, 13.751, 12.222], [0.991, 7.361, 2.27], [3.211, 9.292, 9.004], [1.35, 3.388, 9.544], [8.077, 6.031, 1.613]], "Te": [[12.736, 12.697, 9.325], [5.295, 13.029, 1.861], [4.935, 14.408, 5.517], [10.832, 5.586, 8.914], [5.759, 10.797, 4.791], [12.547, 14.052, 6.85], [2.206, 14.396, 3.692], [12.647, 8.926, 1.03], [3.34, 5.421, 7.015], [10.769, 12.582, 1.148], [3.409, 12.742, 13.201], [12.822, 7.457, 4.794], [12.779, 0.557, 3.508], [1.329, 3.87, 3.617], [9.971, 8.889, 1.546], [9.866, 2.296, 1.694], [5.089, 2.872, 2.51], [10.263, 2.849, 8.683], [13.979, 2.973, 0.525], [7.085, 3.708, 13.321], [1.855, 13.385, 9.42], [10.185, 9.642, 4.253], [10.739, 1.216, 12.805], [10.681, 3.797, 4.135], [3.537, 1.841, 6.653], [11.441, 8.975, 9.438], [13.246, 11.37, 12.242], [4.771, 6.857, 3.467], [0.095, 0.463, 12.036]]}}, "run_times": ["melt and quench on a learned NEP in LAMMPS, and an anneal on PET-MAD-S 1.6, 6 runs (100 atoms): 976 to 2,104 s each on 4 vCPUs (AMD EPYC).", "r²SCAN+rVV10 relaxation in VASP, 6 runs (100 atoms): 520 to 6,633 s each on 16 vCPUs (AMD EPYC, Intel Xeon).", "r²SCAN response to a field in VASP, 4 runs (100 atoms): 1,460 to 2,793 s each on 16 vCPUs (AMD EPYC, Intel Xeon).", "r²SCAN+rVV10 force constants in VASP, 4 runs (100 atoms): 521 to 810 s each on 16 vCPUs (AMD EPYC, Intel Xeon).", "r²SCAN+rVV10 elastic constants in VASP, 6 runs (100 atoms): 767 to 2,560 s each on 16 vCPUs (AMD EPYC, Intel Xeon).", "HSE06 levels in VASP, 4 runs (100 atoms): 166 to 242 s each on 16 vCPUs (AMD EPYC).", "r²SCAN optical spectrum in VASP, 4 runs (100 atoms): 606 to 1,110 s each on 16 vCPUs (AMD EPYC)."]}